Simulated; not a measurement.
{"formula": "YZnPO", "space_group": "R-3m", "property": "point defect", "of": {"defect": "interstitial H"}, "method": {"name": "r²SCAN supercell at one k-point, searched from several starting structures in PBEsol, corrected for its size, and set against HSE06's band edges", "program": "VASP 6.6.1, with our DFT code for the band edges and the permittivity, and pydefect 0.10.1 for the correction", "known_error": "Hydrogen's levels were 0.07 eV from measured ones on average in eight semiconductors; formation energies were 0.5 eV off for Schottky and Frenkel pairs, nearly all in halides, and a like calculation of neutral oxygen vacancies was 0.8 eV off."}, "notes": ["Charges from +1 to −1 were calculated, in a supercell of 56 atoms whose images lie 10.3 Å apart. There, at one mean-value k-point, away from Γ, VASP relaxed eleven defect structures with PBEsol, and then, with r²SCAN, the best at each charge that the defect held. A relaxation stops, often at its first step in the second functional, once it is predicted to gain under 4 meV more in the first or 8 meV in the second, and that gain is counted. One that runs out of steps may have up to 50 meV left. The size correction (after Kumagai and Oba) uses a static permittivity of 16 to 21 by axis.", "Only its likeliest places were calculated, so a lower one may have been missed. Only the nearest neighbours are listed, so longer bonds may be left out.", "The remaining notes are on the crystal's structure and ground state.", "The gap in r²SCAN is typically 20 to 30% too narrow, by our tests."], "caution": "The crystal's structure or ground state is in some doubt; see the notes after the results.", "values": {"host_band_gap_eV": 2.04, "stable_charges": [1, -1], "transition_levels": [{"charges": "+1/-1", "above_valence_band_eV": 0.23, "below_conduction_band_eV": 1.81}], "formation_energy_with_fermi_level_at_valence_band_top_eV": {"+1": 1.32, "-1": 1.78}, "formation_energy_with_fermi_level_in_mid_gap_eV": 0.76, "growth_for_these_energies": {"favours_the_defect": "most", "chemical_potentials_from_elements_at_0_K_eV": {"H": -0.71}, "in_equilibrium_with": ["H₂ gas at 1000 K and 1 bar"]}}, "structure": {"cell": {"a": 3.875, "c": 30.299}, "sites": [["Y", "6c", 0, 0, 0.1203], ["Zn", "6c", 0, 0, 0.3037], ["P", "6c", 0, 0, 0.3877], ["O", "6c", 0, 0, 0.1945]], "relaxed_in": "r²SCAN", "starting_structure": "a calculated one from the Materials Project"}, "ground_state": {"method": "r²SCAN", "program": "our DFT code", "energy_above_hull_meV_per_atom": 0, "magnetic_order": "none"}, "notes_on_the_results": {"notes": ["Aligned by the mean electrostatic potential, HSE06's valence-band top lies 0.29 eV below r²SCAN's, and its conduction-band bottom 0.18 eV above r²SCAN's, whose gap is 1.57 eV with the supercell's settings. Unless it is said below, a deep level stays put while those edges move, so its depth changes by that edge's shift.", "The level (+1/−1) takes more than one electron at once (negative U), and there the charge 0 lies 0.21 eV higher by a hydrogen-like estimate.", "At a charge of +1, it has 1 P at 1.44 Å. At a charge of −1, it has 3 Y at 2.28 Å and 6 O at 2.42 to 2.64 Å.", "H₂ is taken as no richer than at 1000 K and 1 bar, and all else is at 0 K. Steam and hydrogen's other gaseous compounds are counted only as solids at 0 K, so in a crystal that hydrogen reduces easily the true formation energy is higher. With the Fermi level less than 0.26 eV below the conduction-band bottom its energy is below zero, so it would form until it had pushed the Fermi level back.", "The remaining notes are on the crystal's structure and ground state.", "Learned potentials relaxed some other structures of this formula and put them higher, and DFT didn't calculate them, so one may still be lower."]}, "run_times": {"this_property": ["Our DFT code, r²SCAN single point (8 atoms, 100 k-points): 6 s on 4 vCPUs (AMD EPYC).", "Our DFT code, HSE06 single point with band energies (8 atoms, 100 k-points, bands at 2 k-points): 32 s on 16 vCPUs (AMD EPYC).", "Our DFT code, r²SCAN single point with band energies (8 atoms, 169 k-points, bands at 4 k-points): 7 s on 4 vCPUs (AMD EPYC).", "Our DFT code, r²SCAN DFPT Γ-point phonons, permittivity and Born charges with their ground state (8 atoms, 121 k-points, further k-points of its own for the field's response): 25 s on 16 vCPUs (AMD EPYC).", "pydefect, finite-size charge corrections, 11 runs: 2 to 3 s each on 4 vCPUs (AMD EPYC), summing to 25 s.", "Its runs, timed or not, include those on the perfect crystal, and any on an element, but not those behind its hull of competing phases."]}}